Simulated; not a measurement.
{"title": "A matched pair for the selective deposition of Mo: MoCl₅, with SiMe(NMe₂)₃ as the inhibitor, on TiN(100) and on Al₂O₃", "precursor": "MoCl₅ [molybdenum pentachloride]", "inhibitor": "SiMe(NMe₂)₃ [tris(dimethylamino)(methyl)silane]", "series": ["Selective deposition: MoCl₅ [molybdenum pentachloride], after each inhibitor, on two surfaces. The first is bare TiN(100), and the second is amorphous Al₂O₃ with 7.2 OH per nm²"], "method": "Plane-wave PAW DFT, on periodic slabs. Learned potentials quenched any glass and proposed the poses and paths, and r²SCAN+rVV10 refined the lowest, so it gives the structures, bond lengths and charges. The other functionals' energies are single points on those structures, with hybrids only where the slab has a gap. A lower pose or path may exist, and only a few sorts of first reaction were searched. On a layer those were up to three sorts at what is left of the surface, and one attack on the inhibitor.", "known_errors": "Such calculations failed our test of whether they predict a measured selectivity. A kinetic rule, which we fixed beforehand, turned their energies into a call of growth on one surface, on the other, or with no selectivity. It was right for 22 of 50 published cases (44%), where always saying “no selectivity” is right for 25. Of the 25 selective cases it got 6 and had 3 backwards, and it called 9 of the other 25 selective. Where all the functionals agreed it was right for 19 of 38. On 24 further cases it got 11, as does that same guess. This tests the slabs, the energies and that rule together, and says nothing of any one energy's accuracy. The simpler comparisons of rates that are given here weren't tested themselves, and neither they nor the methods' agreement should be read as a forecast of whether or where a film grows. Each surface is one small, ideal patch, which is taken to stay as it is. A rate is that of the most reactive site that was found, however scarce, so a face with few such sites can seem as reactive as one with many. Steps, grain boundaries, dirt, later reactions, the precursor's decomposition in the gas and the growth of nuclei are left out, so a ratio of first steps' rates isn't a film's selectivity. This method's transition states missed our check against measurements: r²SCAN+rVV10 put 18 of 19, mostly of small molecules on silicon and metals, lower against the gas than experiments do, and was off by 0.38 eV on average (76% of their mean size, or 3.7 decades in a rate at 250 °C), and rev-vdW-DF2 by 0.30 eV (59%). A second check judged r²SCAN+rVV10's mean errors by pass marks that we fixed beforehand. Its measurements are mostly of small molecules, and its desorptions mostly of weakly bound ones, near 200 K. The 55 free-energy barriers to desorption from metals were 22% off, mostly too high, which passes, but is no better than guessing one value for all (rev-vdW-DF2 was 30% off, mostly too low, and misses). Without Au and Ag r²SCAN+rVV10's error is 32%, which would miss. The 31 on bare oxides and graphite were 18% off, which passes (rev-vdW-DF2 was 29% off, and misses). The 20 prefactors of desorption were 1.5 decades off, mostly too high, which only just passes, but is no better than guessing one value for all. The 16 free-energy barriers to a first reaction on metals were 26% off, mostly too low, which misses (rev-vdW-DF2 was 26% off, mostly too low, and misses). The 14 free-energy barriers to a layer's decomposition on metals were 51% off, mostly too high, which misses, and is no better than guessing one value for all (rev-vdW-DF2 was 50% off, and misses). The worst was four times too high, in a perfect layer that left its fragments no free site, and 3 more layers gave no value. The 10 chances that a precursor reacts at a collision were 4.2 decades off, too high in 8, which misses, and is no better than guessing one value for all (rev-vdW-DF2 was 4.0 decades off, too high in 8, and misses). About half of those references are our estimates from the dose that saturates a face, whereas the calculation is for its best site. The 12 chances that H₂ or CH₄ reacts at a collision with a metal were 1.6 decades off, too high in 12, which passes (rev-vdW-DF2 was 1.0 decades off, too high in 10, and passes). The 43 full layers' densities were 27% off, which misses. On metals the outcome was right for 42 of 43 molecules that react on heating, and 18 of 27 that leave whole, which misses. Another 5 of its slowest cases hadn't ended. No rate was checked for a precursor of Mo, Ru or Hf, on a native oxide, or for any precursor on a layer. The Al₂O₃ slab isn't in its lowest form. The values here count from the slab as it was prepared, unless they say otherwise.", "definitions": "Energies are electronic ones, in eV, with no zero-point term. A binding energy, a top and a reaction energy count from the surface and the molecule apart, and are negative where they lie lower. A reaction's top is its highest saddle, or what stands in for one, and its products may lie higher still. Its barrier is that top above the whole molecule's bound state, as it's given. No barrier was searched between that state and the gas or a path's start, so the desorption barrier is taken as the binding's size. A reaction's values are those of the site where its path was followed, and its product may lie lower at another. A table of the fastest reaction's rates takes each method's own fastest at each temperature. But on a layer each reaction's way in from the gas was followed too, and gives the top where it's the harder step. A layer's loss counts from the intact layer, with any co-reactant apart. It's that of one of the better-held molecules, so a weaker one may go sooner, and the last ones later. A method that has no value for it is given r²SCAN+rVV10's in the fates. Those and the uptakes are a freshly dosed layer's, before any co-reactant. A star marks what is bound to the surface, and ·H a molecule or ligand that has taken up a hydrogen.", "rates": {"about": "Rates are by transition-state theory, from each named method's energies on r²SCAN+rVV10's structures, with a value for each temperature. The spread is the range of the methods' logarithms. rev-vdW-DF2 and optB88-vdW are close kin, so their agreement shows little. Gases are ideal, with their translation, rigid rotation, symmetry number and spin. Calculated vibrations are r²SCAN+rVV10's harmonic ones, of the whole molecule and of the surface's light atoms that it engages. A small imaginary one counts as real, and any under 50 cm⁻¹ is raised to that. Vibrations from the clean face are r²SCAN+rVV10's harmonic ones for the same sort of state without the inhibitor, so they leave out any entropy that crowding takes. Estimated vibrations come from a rule of ours, which turns a gas's rigid motions into soft vibrations and is fitted to calculated ones, so their prefactors are only typical ones. On 919 calculated states, most of them outside that fit, it misses the free energy's thermal part by 12% on average (about 13-fold in a rate at 280 °C), and by far more with bulky ligands, so it's shifted to match a like calculated state where there is one. Every site is taken to cover 0.2 nm², to match the calculated one, to ignore its neighbours and to trap each molecule that strikes it while it's empty. Desorption follows from that by detailed balance. “At once” marks a constant over kT/h, about 10¹³ s⁻¹, where this theory fails and no spread is given. A reaction's rate is how fast an unreacted site is converted for good, if that were its only reaction. A product can fall back until its by-product leaves, or until a further step uses it up, which is assumed to take a second. Only the time that a site spends unreacted is counted, so a rate can exceed that step's. A layer's group that leaves as a molecule counts as lost only once it's in the gas. An H atom that splits off an arriving molecule on a metal is assumed not to return. The rate includes the wait for a molecule, so it can't exceed the collisions, and methods that all reach that limit may still differ on the barrier. Tunnelling, other conformers and a weakly bound molecule's free gliding are left out, so the spread isn't the whole error. These are single steps on an ideal face, and not rates of growth.", "celsius": [250, 400, 550], "pressures_Pa": {"precursor": 10, "inhibitor": 100}}, "surfaces": {"TiN(100)": {"is": "bare TiN(100)", "work_function_eV": {"r²SCAN+rVV10": 2.79}}, "Al₂O₃": {"is": "amorphous Al₂O₃ with 7.2 OH per nm²", "note": "This is one patch of 1.1 nm² of one glass, whose sites differ from each other and from other patches'.", "its_form_here": "These are the values of another form of the surface, 0.15 eV below the prepared one in r²SCAN+rVV10, to which it relaxed once a molecule was taken off.", "slab's_band_edges_from_the_vacuum_eV": {"r²SCAN+rVV10": {"highest_filled": -6.02, "lowest_empty": -1.62}, "HSE06-D3(BJ)": {"highest_filled": -6.81, "lowest_empty": -1.44}}}}, "precursor_on_the_clean_surfaces": {"TiN(100)": {"cell": "1.16 nm², 104 atoms before the gas, 3×3 k-points and 510 eV", "whole_molecule": {"held_by": "4 bonds between its Cl and the face's Ti and 1 bond between its Mo and the face's N", "shortest_distances_Å": {"its Cl to the face's Ti": 2.42, "its Mo to the face's N": 2.23}, "its_most_stretched_bond": "Mo–Cl, by 10%", "bader_charge_of_the_bound_molecule_e": -1.43, "binding_energy_eV": {"r²SCAN+rVV10": -6.57, "rev-vdW-DF2": -5.69, "optB88-vdW": -5.89, "spread": "0.88 eV (13%)"}, "vibrations": "calculated", "desorption": {"log10_prefactor_per_second_at_400_C": 18.9, "log10_rate_constant_per_second": {"r²SCAN+rVV10": [-43.1, -29.3, -20.5], "rev-vdW-DF2": [-34.6, -22.7, -15.1], "optB88-vdW": [-36.6, -24.2, -16.4], "spread": [8.5, 6.6, 5.4]}}}, "fastest_reaction_by_r²SCAN+rVV10_at_400_C": {"equation": "MoCl₅ → MoCl₄* + Cl*", "doubts": ["Some of these results are doubtful; see the notes after them."], "sort": "scission of its Mo–Cl bond", "lengths_at_its_top_Å": {"Mo–Cl, parting": 3.46}, "bader_charge_of_the_gas's_atoms_at_its_end_e": -1.78, "top_eV": {"r²SCAN+rVV10": -5.63, "rev-vdW-DF2": -4.83, "optB88-vdW": -5.07, "spread": "0.80 eV (14%)"}, "reaction_energy_eV": {"r²SCAN+rVV10": -6.79, "rev-vdW-DF2": -5.97, "optB88-vdW": -6.19, "spread": "0.82 eV (12%)"}, "vibrations": "calculated", "log10_prefactor_per_second_at_400_C": 12.8, "notes_on_the_results": {"doubts": ["By r²SCAN+rVV10 at 400 °C its product mostly falls back, so its rate rests on the assumed further step, and would be higher if that is quicker."]}}}}, "inhibitor_on_the_clean_surfaces": {"TiN(100)": {"cell": "1.16 nm², 104 atoms before the gas, 3×3 k-points and 510 eV", "whole_molecule": {"held_by": "2 bonds between its N and the face's Ti", "shortest_distances_Å": {"its N to the face's Ti": 2.57}, "its_most_stretched_bond": "Si–N, by 4%", "bader_charge_of_the_bound_molecule_e": -0.09, "binding_energy_eV": {"r²SCAN+rVV10": -1.31, "rev-vdW-DF2": -1.0, "optB88-vdW": -1.25, "spread": "0.31 eV (24%)"}, "vibrations": "calculated", "desorption": {"log10_prefactor_per_second_at_400_C": 21.0, "log10_rate_constant_per_second": {"r²SCAN+rVV10": [9.8, 12.3, "at once"], "rev-vdW-DF2": [12.8, "at once", "at once"], "optB88-vdW": [10.4, 12.8, "at once"], "spread": [3.0, null, null]}}}, "fastest_reaction_by_r²SCAN+rVV10_at_400_C": {"equation": "SiMe(NMe₂)₃ → C₇H₂₀N₃Si* + H*, by C–H scission, on the face's metal atoms", "doubts": ["Some of these results are doubtful; see the notes after them."], "sort": "scission of one of its C–H bonds on the face's metal atoms", "lengths_at_its_top_Å": {"C–H, parting": 1.69}, "bader_charge_of_the_gas's_atoms_at_its_end_e": -1.1, "barrier_eV": {"r²SCAN+rVV10": 1.67, "rev-vdW-DF2": 1.66, "optB88-vdW": 1.68, "spread": "0.02 eV (1%)"}, "reaction_energy_eV": {"r²SCAN+rVV10": -0.93, "rev-vdW-DF2": -0.41, "optB88-vdW": -0.75, "spread": "0.52 eV (56%)"}, "vibrations": "calculated", "log10_prefactor_per_second_at_400_C": 12.8, "notes_on_the_results": {"doubts": ["By r²SCAN+rVV10 at 400 °C its H could return within a second, so its rate holds only if that H is carried off."]}}, "other_reactions": [{"equation": "SiMe(NMe₂)₃ → SiMe(NMe₂)₂* + NMe₂*", "r²SCAN+rVV10": {"reaction_energy_eV": -1.24}, "notes_on_the_results": {"doubts": ["At 400 °C its product mostly falls back."]}}, {"equation": "SiMe(NMe₂)₃ → C₇H₂₀N₃Si* + H*, by C–H scission, with the H going to the face's N", "r²SCAN+rVV10": {"reaction_energy_eV": -0.41}, "notes_on_the_results": {"doubts": ["At 400 °C its product mostly falls back."]}}]}, "Al₂O₃": {"cell": "1.11 nm², 111 atoms before the gas, 1×1 k-points and 540 eV", "whole_molecule": {"held_by": "1 bond between its N and the face's Al and 1 hydrogen bond between its N and the face's H", "shortest_distances_Å": {"its N to the face's Al": 2.12, "its N to the face's H": 1.86}, "its_most_stretched_bond": "Si–N, by 6%", "bader_charge_of_the_bound_molecule_e": 0.05, "binding_energy_eV": {"r²SCAN+rVV10": -1.18, "rev-vdW-DF2": -1.0, "optB88-vdW": -1.29, "HSE06-D3(BJ)": -1.1, "ωB97M-V": -1.31, "spread": "0.31 eV (26%)"}, "vibrations": "calculated", "desorption": {"log10_rate_constant_per_second": {"r²SCAN+rVV10": [11.7, "at once", "at once"], "rev-vdW-DF2": ["at once", "at once", "at once"], "optB88-vdW": [10.6, 13.0, "at once"], "HSE06-D3(BJ)": [12.5, "at once", "at once"], "ωB97M-V": [10.4, 12.8, "at once"]}}}, "fastest_reaction_by_r²SCAN+rVV10_at_400_C": {"equation": "O–H* + SiMe(NMe₂)₃ → O–SiMe(NMe₂)₂* + HNMe₂", "sort": "exchange of its NMe₂ with the face's O–H", "lengths_at_its_top_Å": {"O–H, parting": 1.31, "H–N, forming": 1.18, "Si–O, forming": 2.85}, "barrier_eV": {"rev-vdW-DF2": 0.69, "optB88-vdW": 0.74, "HSE06-D3(BJ)": 0.82, "ωB97M-V": 0.94}, "vibrations": "calculated", "log10_prefactor_per_second_at_400_C": 11.7}, "other_reactions": [{"equation": "SiMe(NMe₂)₃ → SiMe(NMe₂)₂* + NMe₂*", "r²SCAN+rVV10": {"reaction_energy_eV": -1.32}, "notes_on_the_results": {"doubts": ["A path with a saddle 0.19 eV lower was passed over, for its poorer product or its other stages."]}}]}}, "inhibitor_layers": {"TiN(100)": {"form": "a layer of SiC₇H₂₀N₃ from SiMe(NMe₂)₃, held by C–Ti and N–Ti bonds (SiMe(NMe₂)₃ → SiC₇H₂₀N₃* + ½ H₂)", "doubts": ["Some of these results are doubtful; see the notes after them."], "molecules_in_the_cell": 2, "molecules_per_nm2": 1.1, "height_Å": 5.5, "bonds_to_the_face": {"C–Ti": {"for_each_molecule": 1.0, "mean_Å": 2.22}, "N–Ti": {"for_each_molecule": 2.0, "mean_Å": 2.45}}, "share_of_the_face_hidden_from_above": 0.67, "widest_opening_from_above_Å": 4.4, "widest_opening_with_one_missing_Å": 9.6, "energy_of_adding_the_first_eV": {"r²SCAN+rVV10": -0.92, "rev-vdW-DF2": -0.54, "optB88-vdW": -0.82, "spread": "0.38 eV (41%)"}, "notes_on_the_results": {"doubts": ["By r²SCAN+rVV10 this form wouldn't be taken up in 100 s at 100 Pa and then stay for a second, between 100 and 300 °C, so the layer may not form.", "The program warned of the cell with 1 molecule (density in vacuum).", "The program warned of the cell with 2 molecules (density in vacuum).", "The program warned of the cell with 3 molecules (density in vacuum)."]}}, "Al₂O₃": {"form": "a layer of SiC₅H₁₅N₂ from SiMe(NMe₂)₃, held by Si–O bonds, in place of some of the face's H (SiMe(NMe₂)₃ + H* → SiC₅H₁₅N₂* + C₂H₇N)", "molecules_in_the_cell": 2, "height_Å": 4.2, "bonds_to_the_face": {"Si–O": {"for_each_molecule": 1.0, "mean_Å": 1.61}}, "hydrogen_bonds": {"the face's O–H to its N": {"for_each_molecule": 0.5, "mean_Å": 1.62}}, "share_of_the_face_hidden_from_above": 0.8, "widest_opening_with_one_missing_Å": 6.2, "face's_protons_left_in_the_cell": {"O–H": 6}, "energy_of_adding_the_first_eV": {"r²SCAN+rVV10": -1.54, "rev-vdW-DF2": -1.4, "optB88-vdW": -1.62, "HSE06-D3(BJ)": -1.61, "ωB97M-V": -1.51, "spread": "0.22 eV (14%)"}, "loss_by_heat": {"equation": "C₅H₁₅N₂OSi* + H* → C₅H₁₆N₂OSi", "top_eV": {"r²SCAN+rVV10": 0.86, "optB88-vdW": 0.82, "HSE06-D3(BJ)": 0.87, "ωB97M-V": 0.9}, "note": "In r²SCAN+rVV10 its top is crossed far faster than this, and the rate is set by the escape of what leaves.", "reaction_energy_with_the_by_product_adsorbed_eV": {"r²SCAN+rVV10": 0.82, "rev-vdW-DF2": 0.74, "optB88-vdW": 0.76, "HSE06-D3(BJ)": 0.83, "ωB97M-V": 0.8, "spread": "0.09 eV (11%)"}, "reaction_energy_with_the_by_product_in_the_gas_eV": {"r²SCAN+rVV10": 1.99, "rev-vdW-DF2": 1.76, "optB88-vdW": 2.11, "HSE06-D3(BJ)": 2.12, "ωB97M-V": 2.04, "spread": "0.36 eV (18%)"}, "vibrations": "calculated", "log10_rate_per_molecule_per_second": {"r²SCAN+rVV10": [1.4, 5.5, 8.0], "rev-vdW-DF2": [3.7, 7.3, 9.3], "optB88-vdW": [0.3, 4.6, 7.3], "HSE06-D3(BJ)": [0.2, 4.6, 7.3], "ωB97M-V": [0.9, 5.1, 7.7], "spread": [3.5, 2.7, 2.0]}}}}, "precursor_on_a_full_layer": {"TiN(100)": "It wasn't calculated, since this layer isn't shown to stay at any of these temperatures, by any of the methods.", "Al₂O₃": {"note": "These take the layer as given, though r²SCAN+rVV10 doesn't show it to stay at 250 or 400 or 550 °C.", "cell": "1.11 nm², with 155 atoms in the slab and its layer, 1×1 k-points and a cutoff of 540 eV", "doubts": ["Some of these results are doubtful; see the notes after them."], "whole_molecule": {"held_by": "the charge that it has traded with the surface, with hydrogen bonding of its Cl to the face's H", "shortest_distances_Å": {"its Cl to the face's H": 2.47}, "height_of_its_Mo_above_the_undisturbed_layer's_highest_heavy_atom_Å": 1.4, "bader_charge_of_the_bound_molecule_e": -0.78, "binding_energy_eV": {"r²SCAN+rVV10": -1.18, "rev-vdW-DF2": -0.87, "optB88-vdW": -1.14, "HSE06-D3(BJ)": -1.24, "spread": "0.37 eV (31%)"}, "vibrations": "estimated", "desorption": {"log10_prefactor_per_second_at_400_C": 16.5, "log10_rate_constant_per_second": {"r²SCAN+rVV10": [6.6, 8.8, 10.2], "rev-vdW-DF2": [9.5, 11.1, 12.1], "optB88-vdW": [7.0, 9.1, 10.5], "HSE06-D3(BJ)": [5.9, 8.3, 9.8], "spread": [3.6, 2.3]}}}, "fastest_reaction_by_r²SCAN+rVV10_at_400_C": {"equation": "O–H* + MoCl₅ → O–MoCl₄* + HCl", "sort": "exchange of its Cl with the face's O–H", "lengths_at_its_top_Å": {"O–H, parting": 1.25, "H–Cl, forming": 1.55, "Mo–O, forming": 2.0}, "barrier_eV": {"r²SCAN+rVV10": 0.97, "rev-vdW-DF2": 1.17, "optB88-vdW": 1.12, "HSE06-D3(BJ)": 1.01, "spread": "0.20 eV (21%)"}, "top_eV": {"r²SCAN+rVV10": -0.21, "rev-vdW-DF2": 0.3, "optB88-vdW": -0.01, "HSE06-D3(BJ)": -0.24, "spread": "0.54 eV (257%)"}, "reaction_energy_with_the_by_product_in_the_gas_eV": {"r²SCAN+rVV10": -0.41, "rev-vdW-DF2": -0.16, "optB88-vdW": -0.38, "HSE06-D3(BJ)": -0.43, "spread": "0.27 eV (66%)"}, "vibrations": "calculated and from the clean face and estimated", "log10_prefactor_per_second_at_400_C": 11.8, "notes_on_the_results": {"doubts": ["In DFT its products didn't keep the equation's bonds while they lay together on the surface, so only their energy apart is given."]}}, "log10_rate_of_the_fastest_reaction_per_site_per_second": {"r²SCAN+rVV10": [1.4, 0.9, 0.6], "rev-vdW-DF2": [-3.5, -2.9], "optB88-vdW": [-0.5, -0.6, -0.6], "HSE06-D3(BJ)": [1.7, 1.1, 0.8]}, "other_reactions": [{"equation": "O–[C₅H₁₅N₂Si]* + MoCl₅ → O–MoCl₄* + [C₅H₁₅N₂Si]Cl, where the inhibitor's group is in square brackets", "doubts": ["Some of these results are doubtful; see the notes after them."], "r²SCAN+rVV10": {"top_eV": 0.11, "reaction_energy_with_the_by_product_in_the_gas_eV": -0.54}, "notes_on_the_results": {"doubts": ["Its saddle wasn't followed down to the reactants and the products.", "Other bonds changed too, or an inhibitor was pushed up, and the energies include that."]}}], "notes_on_the_results": {"doubts": ["The bound precursor is partly or wholly an ion, with no bond to the face or the layer. Such ions repel, so this binding holds only for about one to a cell, and doesn't show that they would fill the sites."]}}}, "precursor_on_a_layer_with_one_molecule_missing": {"TiN(100)": "It wasn't calculated, since this layer isn't shown to stay at any of these temperatures, by any of the methods.", "Al₂O₃": {"note": "These take the layer as given, though r²SCAN+rVV10 doesn't show it to stay at 250 or 400 or 550 °C.", "cell": "1.11 nm², with 133 atoms in the slab and its layer, 1×1 k-points and a cutoff of 540 eV", "doubts": ["Some of these results are doubtful; see the notes after them."], "not_searched": ["The products of scission of its Mo–Cl bond didn't keep their bonds as DFT relaxed them."], "whole_molecule": {"held_by": "bonding of its Mo to the face's O and hydrogen bonding of its Cl to the face's H", "shortest_distances_Å": {"its Cl to the face's H": 2.36, "its Mo to the face's O": 2.07}, "height_of_its_Mo_above_the_undisturbed_layer's_highest_heavy_atom_Å": -1.6, "bader_charge_of_the_bound_molecule_e": -0.94, "binding_energy_eV": {"r²SCAN+rVV10": -2.2, "rev-vdW-DF2": -1.69, "optB88-vdW": -2.02, "HSE06-D3(BJ)": -2.38, "spread": "0.69 eV (31%)"}, "vibrations": "estimated", "desorption": {"log10_prefactor_per_second_at_400_C": 18.0, "log10_rate_constant_per_second": {"r²SCAN+rVV10": [-3.2, 1.6, 4.5], "rev-vdW-DF2": [1.7, 5.4, 7.7], "optB88-vdW": [-1.4, 2.9, 5.7], "HSE06-D3(BJ)": [-4.9, 0.2, 3.5], "spread": [6.6, 5.2, 4.2]}}}, "fastest_reaction_by_r²SCAN+rVV10_at_400_C": {"equation": "O–H* + MoCl₅ → O–MoCl₄* + HCl", "doubts": ["Some of these results are doubtful; see the notes after them."], "sort": "exchange of its Cl with the face's O–H", "lengths_at_its_top_Å": {"O–H, parting": 1.29, "H–Cl, forming": 1.48, "Mo–O, forming": 1.89}, "barrier_eV": {"r²SCAN+rVV10": 0.94, "rev-vdW-DF2": 0.62, "optB88-vdW": 0.69, "HSE06-D3(BJ)": 1.05, "spread": "0.43 eV (46%)"}, "top_eV": {"r²SCAN+rVV10": -1.26, "rev-vdW-DF2": -1.08, "optB88-vdW": -1.33, "HSE06-D3(BJ)": -1.33, "spread": "0.25 eV (20%)"}, "reaction_energy_with_the_by_product_in_the_gas_eV": {"r²SCAN+rVV10": -1.9, "rev-vdW-DF2": -1.74, "optB88-vdW": -1.96, "HSE06-D3(BJ)": -2.19, "spread": "0.45 eV (24%)"}, "desorption_barrier_of_the_by_product_eV": {"r²SCAN+rVV10": 0.46, "rev-vdW-DF2": 0.36, "optB88-vdW": 0.46, "HSE06-D3(BJ)": 0.54, "spread": "0.18 eV (39%)"}, "vibrations": "calculated and from the clean face and estimated", "log10_prefactor_per_second_at_400_C": 13.2, "notes_on_the_results": {"doubts": ["Other bonds changed too, or an inhibitor was pushed up, and the energies include that."]}}, "log10_rate_of_the_fastest_reaction_per_site_per_second": {"r²SCAN+rVV10": [3.8, 4.1, 4.0], "rev-vdW-DF2": [4.1, 4.1, 4.0], "optB88-vdW": [4.1, 4.1, 4.0], "HSE06-D3(BJ)": [3.1, 4.1, 4.0], "spread": [1.0, 0.0, 0.0]}, "other_reactions": [{"equation": "O–[C₅H₁₅N₂Si]* + MoCl₅ → O–MoCl₄* + [C₅H₁₅N₂Si]Cl, where the inhibitor's group is in square brackets", "doubts": ["Some of these results are doubtful; see the notes after them."], "r²SCAN+rVV10": {"reaction_energy_with_the_by_product_in_the_gas_eV": -0.62}, "notes_on_the_results": {"doubts": ["Its saddle wasn't followed down to the reactants and the products.", "Other bonds changed too, or an inhibitor was pushed up, and the energies include that."]}}], "notes_on_the_results": {"doubts": ["A proton of the surface has already moved in the bound state, from which no path was searched, so a barrier from it is an upper limit, and a rate that waits on it a lower one.", "Other bonds changed too, or an inhibitor was pushed up, and the energies include that."]}}}, "comparison": {"about": "These are calculated steps on ideal slabs, and no forecast of whether or where a film grows, even where the methods agree. A rule that we built on such steps called 22 of 50 published cases of selective deposition rightly (44%), where always saying “no selectivity” gets 25. What follows comes from the same states as the rates above. The precursor's uptake is how often an empty site gains it for at least a second. Where the bound molecule stays that long, every collision is assumed to count, less any that a calculated saddle before that state turns back. Otherwise it's the collisions times the chance of its likeliest reaction that leaves its central atom there. It has a range where a product can fall back or carry that atom off, or where the whole molecule, if it ignored its neighbours, would fill most sites but leaves within a second, as the further step that uses that state up takes a second or no time. Where r²SCAN+rVV10 has a by-product leave within that second, its calculated exit is the further step, and gives no range. By our own criterion the inhibitor stays where a lone molecule takes the layer's form within 100 s at 100 Pa, and then can't return to the gas within a second. A form that loses an H to a metal, or an acidic one to a bare metallic nitride's N or a metal's adsorbed O (whose hop to the metal is assumed), stays instead unless it's over 0.2 eV uphill in free energy, with that H adsorbed or gone as H₂ at 0.1 Pa, and always where we lack the H's energy. The layer is then taken to be complete, unless heat removes one of its molecules, or takes one over the top of a scission on a metal (other than a β hydrogen's), within a second, which may only thin it, and the precursor then has no rate. Nor has it where a form that wouldn't last crosses such a top, or loses one of two fragments other than H, sooner than it returns to the gas. Otherwise, where no form stays the surface is taken to be clean, though a few molecules may still break there, and where only another form does, whose layer wasn't calculated, the precursor has no rate. A layer is full by our own cut-off on what a further molecule gains, and a missing molecule's site is as it was before the inhibitor came. Further bonds, cross-links and reactions of a molecule's leftover ligands are left out, and only a few sorts of loss were searched. A form that has given off a by-product is assumed not to return, though on a hydroxylated oxide it might, by taking a neighbouring OH's proton.", "the_inhibitor's_fate": {"TiN(100)": {"r²SCAN+rVV10": ["reacts too slowly to stay", "doesn't stay", "doesn't stay"], "rev-vdW-DF2": ["doesn't stay", "doesn't stay", "doesn't stay"], "optB88-vdW": ["reacts too slowly to stay", "doesn't stay", "doesn't stay"]}, "Al₂O₃": {"rev-vdW-DF2": ["reacts too slowly to stay", "reacts too slowly to stay", "reacts too slowly to stay"], "optB88-vdW": ["thins or decomposes", "thins or decomposes", "reacts too slowly to stay"], "HSE06-D3(BJ)": ["reacts too slowly to stay", "reacts too slowly to stay", "reacts too slowly to stay"], "ωB97M-V": ["thins or decomposes", "reacts too slowly to stay", "reacts too slowly to stay"]}}, "log10_of_the_precursor's_uptake_on_TiN(100)_over_that_on_Al₂O₃": {"without the inhibitor": {"r²SCAN+rVV10": [0.0, 0.0, 0.0], "rev-vdW-DF2": [0.0, 0.0, 0.0], "optB88-vdW": [0.0, 0.0, 0.0], "spread": [0.0, 0.0, 0.0]}}, "at_400_C": {"the inhibitor": "By r²SCAN+rVV10, on TiN(100) the inhibitor doesn't stay, and on Al₂O₃ it reacts too slowly to stay. On Al₂O₃ the inhibitor would react in about 10^2.5 s, so a longer dose or a slightly lower barrier would leave some of it. By optB88-vdW, on Al₂O₃ it thins or decomposes.", "without the inhibitor": "By r²SCAN+rVV10, on TiN(100) the precursor binds by 6.6 eV and stays, and is assumed to be taken up at every collision, which is an upper limit, as any barrier on its way in is left out. On Al₂O₃ the precursor is taken up by reacting (O–H* + MoCl₅ → O–MoCl₄* + HCl), at about 10^4 s⁻¹. On Al₂O₃ part of that reaction's way has no calculated top, so the rate may be too high. Its calculated uptake is within tenfold on the two by all 3 methods. It's over 1 s⁻¹ on both by all 3 methods."}}, "run_times": {"about": "Measured hours of all the calculations that this pair draws on, most of which other records share. A card is a GPU.", "programs": ["dft", "dft", "PET-MAD-S 1.6.0", "simple-dftd3 1.7"], "r²SCAN+rVV10": {"core_hours": 1396.04}, "rev-vdW-DF2": {"core_hours": 79.47}, "optB88-vdW": {"core_hours": 92.26}, "HSE06-D3(BJ)": {"core_hours": 58.75, "card_hours": 0.09}, "ωB97M-V": {"core_hours": 43.64, "card_hours": 0.03}, "searches, and other runs": {"core_hours": 529.62, "card_hours": 0.28}}}